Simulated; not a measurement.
{"formula": "Y12Cu5Al", "space_group": "Immm", "property": "relaxed structure and formation energy", "method": {"name": "r²SCAN", "program": "dft", "known_error": "On alloys and other crystals with few anions or none in our tests, it missed measured formation enthalpies by 0.05 eV per atom and volumes by 1.5% on average. Its competing phases and elements may have used any of our builds. Put on one zero, their energies agreed within 0.13 meV per atom in nine of ten, but about one magnetic run in fifty ended in another state."}, "notes": ["A learned potential took the relaxation's first steps, and DFT finished it. No distortion of lower symmetry was looked for, except any that an order of spins or orbitals brings, so the crystal may be unstable against one.", "The hull is built from a list of measured and predicted phases of these elements, in the same method. Most of those were relaxed by a learned potential and then loosely by DFT, which in a few left the potential's cell as it was.", "In our tests the cohesive energies of 22 transition metals missed by 0.4 eV per atom on average, and a compound carries its elements' errors in proportion.", "The states at the Fermi level are averaged over about 0.1 eV.", "A label such as Y1 counts that element's sites, in the structure's order.", "The formation energy is relative to hcp Y (ferromagnetic in r²SCAN, unlike the real metal; the moments lower that metal by about 40 meV per Y atom), fcc Cu and fcc Al.", "Our list of phases has no other structure of this formula, so none was compared."], "values": {"formation_energy_eV_per_atom": -0.177, "energy_above_hull_meV_per_atom": 13, "cohesive_energy_eV_per_atom": 4.21, "band_gap_eV": 0.0, "states_at_fermi_level_per_eV_per_atom": 0.78, "unenhanced_sommerfeld_coefficient_mJ_per_K2_per_mol_of_atoms": 1.83, "density_g_per_cm3": 5.07, "volume_Å3_per_atom": 25.71, "magnetic_order": "none", "dimensions_of_bonding": 3, "is_polar": false, "nearest_neighbours_Å": {"Cu–Cu": 2.43, "Y–Cu": 2.77, "Y–Al": 3.28}, "neighbours": {"Y1": "3 Cu (1 at 2.83, 1 at 2.95 and 1 at 3.38 Å), 1 Al at 3.28 Å and 9 Y at 3.54 to 3.68 Å", "Y2": "3 Cu (1 at 2.77 and 2 at 2.92 Å), 1 Al at 3.36 Å and 10 Y at 3.53 to 3.74 Å", "Y3": "4 Cu (2 at 2.96, 1 at 3.19 and 1 at 3.20 Å), 9 Y at 3.50 to 3.70 Å and 1 Al at 3.73 Å", "Cu1": "8 Y (4 at 2.95 and 4 at 3.20 Å)", "Cu2": "1 Cu at 2.77 Å and 8 Y (2 at 2.83, 4 at 2.92 and 2 at 3.19 Å)", "Cu3": "1 Cu at 2.43 Å and 8 Y (2 at 2.77, 4 at 2.96 and 2 at 3.38 Å)", "Al": "12 Y (4 at 3.28, 4 at 3.36 and 4 at 3.73 Å) [icosahedron]"}, "lowest_mixture_of_other_formulas": [{"formula": "YCu", "space_group": "Pnma", "share_of_atoms": 0.556, "formation_energy_eV_per_atom": -0.242, "structure_is_from": "the Materials Project"}, {"formula": "Y", "share_of_atoms": 0.278}, {"formula": "Y2Al", "space_group": "Pnma", "share_of_atoms": 0.167, "formation_energy_eV_per_atom": -0.336, "structure_is_from": "the Materials Project"}], "energy_above_that_mixture_meV_per_atom": 13}, "structure": {"cell": {"a": 9.465, "b": 9.73, "c": 10.048}, "sites": [["Y", "8l", 0, 0.1891, 0.2293], ["Y", "8m", 0.3025, 0, 0.3245], ["Y", "8n", 0.2832, 0.1796, 0], ["Cu", "2a", 0, 0, 0], ["Cu", "4g", 0, 0.3576, 0], ["Cu", "4j", 0.5, 0, 0.121], ["Al", "2c", 0.5, 0.5, 0]], "relaxed_in": "r²SCAN", "before_relaxation": {"source": "a guess, made by putting other elements into a known structure and scaling its cell", "space_group": "Immm", "cell": {"a": 9.418, "b": 9.617, "c": 10.064}, "sites": [["Y", "8l", 0, 0.1904, 0.2295], ["Y", "8m", 0.3023, 0, 0.3219], ["Y", "8n", 0.2809, 0.1804, 0], ["Cu", "2a", 0, 0, 0], ["Cu", "4g", 0, 0.3572, 0], ["Cu", "4j", 0.5, 0, 0.1205], ["Al", "2c", 0.5, 0.5, 0]]}}, "notes_on_the_results": {"notes": ["No lower state came from starting with parallel or opposed spins. The relaxation ended with a net 0.54 μB in its cell of 18 atoms, which counts as only a trace, so the final run had no spin."]}, "run_times": {"relaxation_and_ground_state": ["The learned potential PET-MAD, first guess at the structure, which DFT may not use (18 atoms): 14 s on 4 vCPUs (AMD EPYC).", "r²SCAN single point, 2 runs (18 atoms): 17 s (72 k-points, light settings) and 89 s (3×3×3 k-mesh, spin-polarised) on 4 vCPUs (Intel Xeon).", "r²SCAN single point, 9 runs (18 atoms): from 12 s to 95 s (both of those: 72 k-points, spin-polarised, light settings) on 16 vCPUs, summing to 4.2 min.", "r²SCAN relaxation (18 atoms, 96 k-points, spin-polarised, 6 steps): 45 s on 16 vCPUs (AMD EPYC).", "r²SCAN single point with band energies (18 atoms, 96 k-points, bands at 107 k-points): 16 s on 16 vCPUs (AMD EPYC).", "Together these used 92 vCPU-minutes."]}}